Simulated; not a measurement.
{"formula": "Ba2Rh2In", "space_group": "C2/c", "property": "relaxed structure and formation energy", "method": {"name": "r²SCAN", "program": "dft", "known_error": "On alloys and other crystals with few anions or none in our tests, it missed measured formation enthalpies by 0.05 eV per atom and volumes by 1.5% on average. Its competing phases and elements may have used one too. Put on one zero, their energies agreed within 0.13 meV per atom in nine of ten, but about one magnetic run in fifty ended in another state."}, "notes": ["A learned potential took the relaxation's first steps, and DFT finished it. No distortion of lower symmetry was looked for, except any that an order of spins or orbitals brings, so the crystal may be unstable against one.", "The hull is built from a list of measured and predicted phases of these elements, in the same method. Most of those were relaxed by a learned potential and then loosely by DFT, which in a few left the potential's cell as it was.", "In our tests the cohesive energies of 22 transition metals missed by 0.4 eV per atom on average, and a compound carries its elements' errors in proportion.", "The states at the Fermi level are averaged over about 0.1 eV.", "The formation energy is relative to bcc Ba, fcc Rh and tetragonal In.", "Our list of phases has no other structure of this formula, so none was compared."], "structure": {"cell": {"a": 10.659, "b": 6.336, "c": 8.201, "beta": 103.44}, "sites": [["Ba", "8f", 0.1472, 0.1342, 0.1448], ["Rh", "8f", 0.1421, 0.3488, 0.5099], ["In", "4e", 0, 0.592, 0.25]], "relaxed_in": "r²SCAN", "before_relaxation": {"source": "a calculated one, made by putting other elements into a structure from the Materials Project or the Crystallography Open Database and relaxing it with the learned potential PET-OMat", "space_group": "C2/c", "cell": {"a": 10.753, "b": 6.392, "c": 8.291, "beta": 102.94}, "sites": [["Ba", "8f", 0.1473, 0.1334, 0.144], ["Rh", "8f", 0.142, 0.3509, 0.5096], ["In", "4e", 0, 0.5937, 0.25]]}}, "values": {"formation_energy_eV_per_atom": -0.418, "energy_above_hull_meV_per_atom": 0, "cohesive_energy_eV_per_atom": 3.89, "band_gap_eV": 0.0, "states_at_fermi_level_per_eV_per_atom": 0.49, "unenhanced_sommerfeld_coefficient_mJ_per_K2_per_mol_of_atoms": 1.16, "density_g_per_cm3": 7.34, "volume_Å3_per_atom": 26.93, "magnetic_order": "none", "dimensions_of_bonding": 3, "is_polar": false, "nearest_neighbours_Å": {"Rh–Rh": 2.66, "Rh–In": 2.77, "Ba–Rh": 3.18}, "neighbours": {"Ba": "6 Rh at 3.18 to 3.45 Å, 4 In at 3.50 to 3.95 Å and 5 Ba at 3.86 to 4.01 Å", "Rh": "1 Rh at 2.66 Å, 2 In at 2.77 and 2.78 Å and 6 Ba at 3.18 to 3.45 Å", "In": "4 Rh (2 at 2.77 and 2 at 2.78 Å) and 8 Ba at 3.50 to 3.95 Å"}, "lowest_mixture_of_other_formulas": [{"formula": "Ba3Rh3In", "space_group": "Cmcm", "share_of_atoms": 0.7, "formation_energy_eV_per_atom": -0.354, "structure_is_from": "Alexandria"}, {"formula": "BaRhIn", "space_group": "P2_1/c", "share_of_atoms": 0.3, "formation_energy_eV_per_atom": -0.508, "structure_is_from": "Alexandria"}], "energy_above_that_mixture_meV_per_atom": -17}, "notes_on_the_results": {"notes": ["The relaxed crystal is itself among the listed phases, one from OQMD.", "No lower state came from starting with parallel or opposed spins."]}, "run_times": {"relaxation_and_ground_state": ["The learned potential PET-MAD, first guess at the structure, which DFT may not use (10 atoms): 12 s on 4 vCPUs (Intel Xeon).", "r²SCAN single point, 3 runs (10 atoms): from 12 s (147 k-points, light settings) to 18 s (36 k-points, spin-polarised) on 4 vCPUs (AMD EPYC), summing to 46 s.", "r²SCAN single point, 9 runs: from 10 s (10 atoms, 147 k-points, spin-polarised, light settings) to 20 s (20 atoms, 72 k-points, spin-polarised, light settings) on 16 vCPUs (AMD EPYC), summing to 2.2 min.", "r²SCAN relaxation (10 atoms, 144 k-points, 5 steps): 13 s on 16 vCPUs (AMD EPYC).", "r²SCAN single point with band energies (10 atoms, 192 k-points, bands at 252 k-points): 20 s on 16 vCPUs (AMD EPYC).", "Together these used 47 vCPU-minutes."]}}